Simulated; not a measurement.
{"material": "amorphous SiO₂/largely crystalline HfO₂ with an oxide layer of 75% Tc and 25% B", "family": "dipole layers between amorphous silica and largely crystalline hafnia", "design": {"dopant": "B", "codopant": "Tc", "share": 75}, "added_cations_1e14_per_cm2": {"B": 1.81, "Tc": 5.44}, "method": "Learned potentials made this structure. NEP89 quenched the two films, and PET-MAD relaxed them, and then, with every mass set to 25 u, melted the middle of the stack at 5000 K, held it at 3200 K for 4.5 ps, cooled it to 1400 K in 9 ps and then to 100 K, and relaxed it. r²SCAN at 500 eV (PAW, Γ point, dipole correction) then relaxed it for up to 12 steps, towards 0.12 eV/Å. Atoms tagged 0 stayed where the potentials put them, and those tagged 2 moved as one body. The undoped stacks' and crystalline oxides' values were calculated beforehand in the DFT code, with the same PAW files. A threshold shift is the vacuum step of a blank, which is the same stack with a layer of HfO₂, less this stack's. In trials with Tc alone, no chain of bonds joined the silica to the hafnia in 8 of 11 cells. The shift of such a cell is that of two separate faces with the oxide between them, and not of a bonded gate stack.", "check_against_measurements": "This method missed its check: for six elements, differences between mean shifts were 0.32 V off, where 0.25 was allowed and predicting no change gives 0.44. That supports a large change's direction, and not its size. The other quantities are unchecked. No measured shift was compared for B. No measured shift was compared for Tc.", "limits": "There is no silicon channel, gate metal or fixed charge, and the layer was put at the interface by hand. The potentials have no explicit long-range electrostatics. PET-MAD's energies favour large dipoles more than r²SCAN's do, so it probably exaggerates differences between layers. The slab's free faces can set its gap. The melt's height is fixed by an assumed volume for each oxide, which the added thickness mostly repeats.", "note": "This is one small glass. Its step scatters from glass to glass by 0.6 to 1.2 V, depending on the layer, so only the mean of many is a prediction. A state's shares are as the DFT code divides it among the atoms, and another division would give other shares.", "zero_of_the_shifts": "The blank only adds HfO₂ to HfO₂, which should shift nothing, yet its vacuum step lies 0.26 ± 0.05 V from that of the stack with no layer, for an unknown cause. So the zero of these shifts is unsure by about that much, and those from the blank were mostly more negative than the measured ones.", "r2SCAN": {"vacuum_step_hafnia_less_silica_eV": -1.619, "slab_gap_eV": 1.046, "highest_filled_state_shares": {"O": 0.93, "Si": 0.0, "Hf": 0.06, "Tc": 0.01, "B": 0.0}, "lowest_empty_state_shares": {"O": 0.47, "Si": 0.0, "Hf": 0.03, "Tc": 0.5, "B": 0.0}, "threshold_shift_V": -0.304, "largest_force_left_eV_per_angstrom": 0.275, "dopants": {"B": {"effective_coordination_number": 2.94, "oxygen_bond_angstrom": 1.36, "share_of_its_oxygens_on_Si": 0.5, "share_of_its_oxygens_on_Hf": 0.17}, "Tc": {"effective_coordination_number": 4.02, "oxygen_bond_angstrom": 1.73, "share_of_its_oxygens_on_Si": 0.04, "share_of_its_oxygens_on_Hf": 0.35}}, "Si_O_Si_bridges": 46, "oxygens_on_one_Si": 4, "O_O_bonds": 0}, "structure_from_the_learned_potentials": {"cell_angstrom": [10.5, 10.5, 31.0], "elements": "O O O O O Si O Si O O O O Si O Si O Si O Si O O O O Si O Si Si Si O Si O O O Si O Si Si O Si Si O O Si O O Si O Si O O O O O O O Si Si O O O O Si O O O O O O Si O O Si O O O O Hf O Hf Hf Hf Hf O O O O O O O Hf O O O O O O Hf O Hf Hf O O O O O O Hf O O O O Hf O Hf O O O Hf O Hf O O O O Hf O O O O O Hf Hf Hf O O Hf Hf O O Hf O Hf Hf Hf O Tc O Tc O Tc Tc O O B Tc O O Tc O O B O O O O O O O O O O O O O O O", "tags": "11101000101010011001111111101001000111111101001000110011101000000100001011211122222121222121112122121111212211212121222222112212221211111211211211111111111111111111111111111111", "positions_angstrom": [[4.052, 1.894, 10.044], [2.355, 7.609, 9.569], [6.008, 5.515, 11.382], [7.817, 4.798, 7.775], [9.871, 3.843, 11.942], [1.522, 1.25, 6.024], [5.402, 3.393, 7.518], [4.64, 0.647, 6.155], [7.316, 10.295, 12.532], [2.52, 8.545, 5.204], [4.201, 4.728, 9.544], [1.077, 5.396, 6.505], [4.488, 0.509, 9.277], [9.558, 6.74, 7.736], [8.636, 4.002, 6.619], [9.431, 0.838, 8.721], [2.114, 7.007, 11.05], [3.071, 0.876, 5.91], [10.462, 2.067, 8.378], [4.823, 9.548, 12.672], [6.399, 8.717, 17.97], [7.565, 6.655, 9.6], [2.123, 1.374, 18.451], [9.948, 5.259, 11.205], [9.334, 1.314, 11.275], [0.63, 9.368, 12.109], [5.849, 0.061, 11.906], [1.106, 8.886, 5.922], [8.71, 6.046, 11.865], [4.436, 5.568, 5.523], [0.708, 10.421, 5.461], [0.488, 2.665, 9.784], [4.964, 9.688, 5.522], [10.241, 6.297, 6.317], [1.336, 2.779, 5.419], [8.171, 9.081, 11.912], [4.466, 5.108, 11.095], [8.431, 9.472, 10.345], [4.199, 2.214, 11.654], [9.524, 0.128, 10.151], [3.494, 6.316, 11.531], [9.604, 4.997, 9.653], [2.011, 4.146, 6.051], [0.462, 9.959, 10.578], [1.316, 8.785, 7.548], [4.153, 4.334, 8.003], [5.633, 1.646, 12.139], [5.995, 3.208, 5.994], [0.04, 7.7, 5.539], [4.352, 5.691, 7.144], [0.906, 5.933, 11.208], [9.634, 8.9, 12.605], [7.597, 3.036, 5.888], [9.241, 5.176, 5.649], [3.134, 10.112, 9.214], [10.44, 2.492, 11.322], [7.289, 6.468, 11.196], [9.753, 3.099, 7.36], [7.08, 7.892, 11.912], [5.626, 4.54, 5.129], [3.855, 8.33, 7.443], [4.02, 8.399, 5.813], [4.667, 7.1, 5.077], [5.421, 1.825, 5.39], [1.115, 1.322, 7.569], [5.582, 10.32, 10.292], [2.792, 3.655, 7.404], [5.012, 0.698, 7.74], [2.661, 8.774, 8.465], [3.067, 4.83, 5.009], [3.23, 1.25, 12.54], [8.626, 5.834, 8.705], [0.604, 2.807, 20.238], [2.207, 0.308, 22.346], [2.194, 2.041, 25.99], [9.138, 0.279, 22.318], [3.969, 9.353, 21.868], [2.138, 9.694, 16.792], [7.444, 8.439, 25.563], [2.193, 5.852, 24.467], [0.444, 8.44, 25.565], [0.444, 3.188, 25.565], [7.444, 6.966, 24.175], [7.222, 5.331, 20.465], [0.443, 9.69, 23.98], [0.344, 1.256, 16.08], [0.445, 1.717, 24.175], [5.695, 7.294, 25.989], [0.444, 4.44, 23.982], [5.68, 6.755, 20.77], [9.192, 9.733, 25.936], [3.171, 1.539, 15.888], [5.55, 3.059, 22.031], [2.084, 4.173, 18.076], [9.193, 2.041, 25.988], [9.133, 2.477, 18.754], [3.945, 8.438, 25.566], [7.443, 1.716, 24.174], [7.571, 9.324, 21.859], [5.693, 5.852, 24.467], [9.264, 5.543, 22.182], [0.47, 0.255, 20.412], [5.757, 8.291, 22.177], [7.109, 3.935, 16.875], [2.194, 7.292, 25.991], [0.733, 5.323, 20.245], [5.693, 0.603, 24.464], [9.194, 7.292, 25.99], [5.778, 0.363, 22.098], [2.202, 8.308, 22.07], [3.942, 4.438, 23.984], [0.384, 9.325, 21.856], [7.443, 9.689, 23.979], [10.404, 3.984, 18.553], [3.942, 9.688, 23.982], [5.9, 1.423, 19.064], [2.191, 9.734, 25.939], [2.193, 0.603, 24.465], [0.444, 6.967, 24.176], [9.194, 0.604, 24.464], [5.694, 2.043, 25.99], [5.693, 4.484, 25.941], [9.172, 8.224, 22.126], [4.6, 5.408, 17.529], [7.444, 3.188, 25.565], [3.944, 1.716, 24.176], [7.308, 2.18, 20.882], [3.943, 6.965, 24.179], [7.442, 4.439, 23.982], [2.191, 4.483, 25.942], [7.45, 4.013, 21.896], [9.194, 5.853, 24.466], [9.17, 6.635, 20.367], [0.399, 7.845, 20.374], [5.591, 5.572, 22.405], [2.16, 1.499, 20.698], [3.867, 4.236, 21.875], [9.193, 4.482, 25.938], [2.21, 3.01, 22.131], [9.299, 1.574, 20.494], [5.694, 9.734, 25.938], [0.508, 4.188, 21.878], [2.224, 6.857, 20.589], [3.944, 3.188, 25.566], [1.698, 8.181, 12.067], [7.199, 3.011, 15.482], [5.135, 9.693, 15.554], [1.962, 0.85, 16.814], [6.056, 1.784, 15.555], [4.626, 8.693, 14.308], [7.91, 9.323, 18.4], [4.076, 3.783, 11.938], [6.874, 3.98, 14.147], [10.058, 2.441, 16.017], [5.434, 1.634, 20.634], [8.296, 10.472, 17.242], [2.354, 6.926, 18.425], [2.926, 5.58, 17.457], [3.954, 5.518, 20.363], [9.232, 5.499, 18.746], [1.892, 1.138, 12.648], [10.465, 3.573, 16.562], [5.51, 7.265, 14.352], [8.892, 2.247, 15.319], [3.94, 0.324, 20.461], [3.004, 8.337, 14.524], [9.12, 8.133, 18.279], [8.057, 10.299, 19.986], [2.478, 5.815, 15.858], [4.024, 7.988, 20.356], [1.266, 10.498, 13.072], [3.931, 2.724, 20.322], [1.178, 2.223, 12.291], [9.292, 3.045, 21.951], [2.197, 5.61, 22.337], [7.419, 7.849, 20.295]]}, "structure_after_r2SCAN": {"cell_angstrom": [10.5, 10.5, 31.0], "elements": "O O O O O Si O Si O O O O Si O Si O Si O Si O O O O Si O Si Si Si O Si O O O Si O Si Si O Si Si O O Si O O Si O Si O O O O O O O Si Si O O O O Si O O O O O O Si O O Si O O O O Hf O Hf Hf Hf Hf O O O O O O O Hf O O O O O O Hf O Hf Hf O O O O O O Hf O O O O Hf O Hf O O O Hf O Hf O O O O Hf O O O O O Hf Hf Hf O O Hf Hf O O Hf O Hf Hf Hf O Tc O Tc O Tc Tc O O B Tc O O Tc O O B O O O O O O O O O O O O O O O", "tags": "11101000101010011001111111101001000111111101001000110011101000000100001011211122222121222121112122121111212211212121222222112212221211111211211211111111111111111111111111111111", "positions_angstrom": [[4.057, 1.887, 10.05], [2.361, 7.617, 9.574], [5.99, 5.544, 11.343], [7.817, 4.798, 7.775], [9.913, 3.861, 11.952], [1.522, 1.25, 6.024], [5.402, 3.393, 7.518], [4.64, 0.647, 6.155], [7.324, 10.299, 12.53], [2.52, 8.545, 5.204], [4.18, 4.72, 9.545], [1.077, 5.396, 6.505], [4.489, 0.506, 9.275], [9.558, 6.74, 7.736], [8.636, 4.002, 6.619], [9.438, 0.841, 8.734], [2.111, 7.023, 11.055], [3.071, 0.876, 5.91], [10.462, 2.067, 8.378], [4.826, 9.56, 12.678], [5.643, 8.667, 18.216], [7.578, 6.675, 9.597], [1.54, 1.218, 18.543], [9.942, 5.271, 11.207], [9.343, 1.336, 11.281], [0.645, 9.379, 12.127], [5.862, 0.062, 11.892], [1.106, 8.886, 5.922], [8.689, 6.034, 11.865], [4.436, 5.568, 5.523], [0.708, 10.421, 5.461], [0.492, 2.678, 9.777], [4.964, 9.688, 5.522], [10.241, 6.297, 6.317], [1.336, 2.779, 5.419], [8.184, 9.084, 11.921], [4.455, 5.107, 11.091], [8.453, 9.479, 10.358], [4.21, 2.211, 11.658], [9.54, 0.141, 10.168], [3.472, 6.302, 11.536], [9.586, 4.989, 9.66], [2.011, 4.146, 6.051], [0.478, 9.977, 10.599], [1.316, 8.785, 7.548], [4.153, 4.334, 8.003], [5.65, 1.646, 12.127], [5.995, 3.208, 5.994], [0.04, 7.7, 5.539], [4.352, 5.691, 7.144], [0.876, 5.984, 11.187], [9.648, 8.901, 12.612], [7.597, 3.036, 5.888], [9.241, 5.176, 5.649], [3.132, 10.116, 9.209], [10.458, 2.506, 11.319], [7.283, 6.48, 11.188], [9.753, 3.099, 7.36], [7.09, 7.898, 11.92], [5.626, 4.54, 5.129], [3.855, 8.33, 7.443], [4.02, 8.399, 5.813], [4.667, 7.1, 5.077], [5.421, 1.825, 5.39], [1.115, 1.322, 7.569], [5.587, 10.312, 10.284], [2.792, 3.655, 7.404], [5.012, 0.698, 7.74], [2.661, 8.774, 8.465], [3.067, 4.83, 5.009], [3.245, 1.254, 12.556], [8.626, 5.834, 8.705], [-0.037, 2.725, 20.319], [1.544, 0.231, 22.451], [1.549, 1.971, 26.107], [8.486, 0.212, 22.428], [3.313, 9.272, 21.99], [1.341, 9.393, 17.041], [6.799, 8.368, 25.68], [1.547, 5.782, 24.585], [-0.202, 8.369, 25.683], [-0.201, 3.118, 25.682], [6.799, 6.895, 24.292], [6.553, 5.238, 20.555], [-0.202, 9.62, 24.098], [-0.296, 1.05, 16.275], [-0.201, 1.647, 24.292], [5.05, 7.223, 26.106], [-0.201, 4.37, 24.1], [5.041, 6.7, 20.876], [8.546, 9.662, 26.053], [2.543, 1.071, 15.96], [4.905, 2.984, 22.217], [1.371, 4.163, 18.123], [8.548, 1.971, 26.106], [8.424, 2.411, 18.894], [3.299, 8.368, 25.683], [6.798, 1.646, 24.292], [6.956, 9.228, 21.993], [5.048, 5.782, 24.584], [8.589, 5.453, 22.288], [-0.167, 0.187, 20.526], [5.109, 8.235, 22.287], [6.721, 4.18, 16.479], [1.548, 7.222, 26.108], [0.066, 5.258, 20.378], [5.048, 0.533, 24.582], [8.548, 7.221, 26.108], [5.155, 0.311, 22.185], [1.554, 8.225, 22.197], [3.296, 4.368, 24.101], [-0.253, 9.252, 21.984], [6.798, 9.619, 24.096], [9.731, 3.884, 18.634], [3.296, 9.618, 24.099], [5.218, 1.24, 19.206], [1.546, 9.663, 26.056], [1.548, 0.533, 24.583], [-0.201, 6.896, 24.293], [8.548, 0.533, 24.581], [5.048, 1.972, 26.107], [5.048, 4.414, 26.058], [8.547, 8.143, 22.284], [3.847, 5.396, 17.476], [6.798, 3.118, 25.683], [3.299, 1.646, 24.293], [6.613, 2.145, 20.956], [3.298, 6.895, 24.296], [6.796, 4.369, 24.099], [1.545, 4.413, 26.059], [6.808, 3.986, 22.02], [8.549, 5.782, 24.583], [8.548, 6.553, 20.452], [-0.253, 7.788, 20.494], [4.961, 5.511, 22.512], [1.52, 1.41, 20.789], [3.226, 4.18, 21.998], [8.548, 4.411, 26.056], [1.585, 2.929, 22.198], [8.663, 1.482, 20.597], [5.049, 9.664, 26.056], [-0.142, 4.1, 21.986], [1.569, 6.785, 20.706], [3.298, 3.118, 25.684], [1.729, 8.203, 12.081], [6.792, 3.125, 15.184], [5.404, 9.724, 15.505], [1.31, 0.554, 16.957], [5.405, 2.168, 15.164], [4.67, 8.761, 14.344], [7.194, 9.261, 18.527], [4.092, 3.781, 11.942], [6.897, 4.012, 13.757], [9.414, 2.234, 16.111], [4.811, 1.592, 20.784], [7.516, 10.427, 17.376], [1.669, 6.886, 18.564], [2.178, 5.59, 17.496], [3.316, 5.438, 20.474], [8.6, 5.425, 18.837], [1.905, 1.143, 12.656], [9.776, 3.372, 16.674], [5.398, 7.242, 14.339], [8.311, 2.042, 15.317], [3.3, 0.267, 20.609], [3.042, 8.58, 14.724], [8.408, 8.079, 18.374], [7.41, 10.224, 20.122], [1.643, 5.914, 15.942], [3.369, 7.924, 20.481], [1.264, 10.515, 13.093], [3.367, 2.672, 20.39], [1.2, 2.222, 12.271], [8.631, 2.964, 22.036], [1.558, 5.524, 22.448], [6.799, 7.767, 20.435]]}, "run_times": ["melt and quench of 2 cells with the learned potential PET-MAD, 64 runs (176 atoms): 3,810 to 7,221 s each on 4 vCPUs (AMD EPYC).", "r²SCAN relaxation, 127 runs (176 atoms): 197 to 989 s each on 16 vCPUs (AMD EPYC, Intel Xeon).", "HSE06 single point, 3 runs (176 atoms): 1,290 to 1,454 s each on 16 vCPUs (AMD EPYC, Intel Xeon)."]}